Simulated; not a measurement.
{"formula": "Ba5In4Te4S7", "space_group": "Imm2", "property": "relaxed structure and ground state", "method": {"name": "revPBE+D3", "program": "dft", "in_general": "The crystal is relaxed with density functional theory in a plane-wave PAW code, using revPBE+D3, with spin. That is revPBE, a GGA functional, with the D3(BJ) correction for dispersion forces. DFT starts from a learned potential's guess (PET-MAD or PET-OMat) where that lies near the starting structure, and from the starting structure too where the guess goes far. A few collinear magnetic orders are tried wherever a moment survives, and the relaxation keeps the starting symmetry unless such an order lowers it. All this is at 0 K, for perfectly ordered crystals, without zero-point energy, spin–orbit coupling or a Hubbard U.", "caveats": ["Spin–orbit coupling, which is left out, may narrow this gap. In our tests on 257 tellurides, pooled over methods from PBE and r²SCAN to hybrids and G₀W₀, it took 0.2 eV off the gap in the median, and up to 0.6."]}, "values": {"volume_Å3_per_atom": 30.92, "density_g_per_cm3": 5.05, "formation_energy_eV_per_atom": -1.355, "band_gap_eV": 1.32, "least_direct_gap_eV": 1.32, "magnetic_order": "none"}, "structure": {"cell": {"a": 4.373, "b": 38.804, "c": 7.288}, "sites": [["Ba", "2a", 0, 0, 0], ["Ba", "4d", 0, 0.1135, 0.1485], ["Ba", "4d", 0, 0.1848, 0.6481], ["In", "4d", 0, 0.3014, 0.6271], ["In", "4d", 0, 0.4453, 0.007], ["Te", "4d", 0, 0.0905, 0.6534], ["Te", "4d", 0, 0.2419, 0.0505], ["S", "2b", 0, 0.5, 0.1835], ["S", "4d", 0, 0.3421, 0.8829], ["S", "4d", 0, 0.3479, 0.3932], ["S", "4d", 0, 0.4473, 0.6674]], "relaxed_in": "revPBE+D3", "starting_structure": "a measured one from the Crystallography Open Database", "before_relaxation": {"space_group": "Imm2", "cell": {"a": 4.376, "b": 39.11, "c": 7.345}, "sites": [["Ba", "2a", 0, 0, 0], ["Ba", "4d", 0, 0.1141, 0.1521], ["Ba", "4d", 0, 0.1851, 0.652], ["In", "4d", 0, 0.3017, 0.6329], ["In", "4d", 0, 0.4457, 0.0138], ["Te", "4d", 0, 0.0891, 0.6554], ["Te", "4d", 0, 0.2405, 0.0737], ["S", "2b", 0, 0.5, 0.1836], ["S", "4d", 0, 0.3414, 0.8857], ["S", "4d", 0, 0.3464, 0.3995], ["S", "4d", 0, 0.4477, 0.6741]]}}, "measured": ["Measured at an unlisted temperature: a = 4.376 Å, b = 39.110 Å and c = 7.345 Å (Tan et al., Dalton Transactions, 2015; COD 7034476). The relaxed volume is 1.6% smaller. In the measured cell, the relaxed fractional coordinates put every atom within 0.14 Å of its measured place."], "notes_on_the_results": {"notes": ["Relaxed Ba₅In₄Te₄S₇: space group Imm2, 20 atoms in the primitive cell, 30.92 Å³ per atom, 5.05 g/cm³", "Neighbours: Ba1 has 6 S (2 at 3.18 and 4 at 3.23 Å) and 2 Te at 4.33 Å. Ba2 has 6 S (2 at 3.22, 2 at 3.24 and 2 at 3.27 Å) and 2 Te at 3.72 and 3.79 Å. Ba3 has 4 S at 3.10 Å and 4 Te (3 at 3.66 and 1 at 3.68 Å). In1 has 2 S at 2.44 and 2.48 Å (93° apart) and 2 Te at 2.81 Å [InS₂Te₂, with angles of 93, 102, 107 and 123°]. In2 has 2 S at 2.48 Å (119° apart) and 2 Te at 2.80 Å [InS₂Te₂ tetrahedron, angles 103 to 119°]. Te1 has 2 In at 2.80 Å (103° apart) and 4 Ba (3 at 3.66 to 3.79 and 1 at 4.33 Å). Te2 has 2 In at 2.81 Å (102° apart) and 3 Ba (2 at 3.66 and 1 at 3.68 Å). S1 has 2 In at 2.48 Å (118° apart) and 2 Ba at 3.18 Å. S2, S3 and S4 have 1 In at 2.44 to 2.48 Å and 4 Ba at 3.10 to 3.27 Å. The shortest Ba–In distance is 3.96 Å.", "Formation energy: −1.355 eV per atom, from bcc Ba (space group Im-3m), fcc In (space group Fm-3m, not its usual form), trigonal Te (space group P3_121) and orthorhombic S₈ (space group Fddd).", "Magnetism: no moments survive from a start with parallel spins.", "Band gap (revPBE+D3): 1.32 eV, direct, at Γ. The valence bands are as high at the zone-boundary point k = (0, 1, 0), to within 0.01 eV. Spin–orbit coupling, which is left out, may narrow this gap. In our tests on 257 tellurides, pooled over methods from PBE and r²SCAN to hybrids and G₀W₀, it took 0.2 eV off the gap in the median, and up to 0.6. Here k is in the reciprocal axes of the conventional cell."]}, "run_times": {"this_calculation": ["revPBE+D3 single point, 2 runs (20 atoms): 39 s (15 k-points, spin-polarised) and 45 s (80 k-points) on 4 vCPUs (Intel Xeon).", "revPBE+D3 relaxation (20 atoms, 15 k-points, 6 steps): 40 s on 4 vCPUs (Intel Xeon).", "revPBE+D3 single point with band energies (20 atoms, 36 k-points, bands at 38 k-points): 26 s on 16 vCPUs (AMD EPYC).", "revPBE+D3 single point with band energies (20 atoms, 36 k-points, bands at 8 k-points): 29 s on 4 vCPUs (Intel Xeon).", "s-dftd3, D3 dispersion energies at several volumes (20 atoms): 1 s on 4 vCPUs (AMD EPYC).", "Together these used 17 vCPU-minutes."]}}